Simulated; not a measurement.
{"formula": "Pd3Zn3Si", "space_group": "R-3m", "property": "optical response and colour of a metal", "method": {"name": "r²SCAN", "program": "dft", "known_error": "In our tests on 21 metals, its reflectance near 633 nm missed the measured one by 4 percentage points in the median, but by 19 to 28 in copper, TiN and AuAl₂, and in an earlier test by 38 in VN."}, "notes": ["The spectrum is that of independent particles, without local fields or spin–orbit coupling. The free electrons' damping isn't calculated, but taken as 0.1 eV. The transitions between bands are smeared by 0.1 eV, and their lifetimes, which would smooth peaks and dips, are left out.", "A reflectance is a flat surface's at normal incidence, and the colour is that of its mirror reflection in daylight. They and ε are means over polarisations. The film is free-standing and has that mean ε, and the sunlight is AM1.5G. The sphere is far smaller than the wavelength, and a value for a range is a mean over photon energy.", "The lowest plasmon is taken as the first energy at which ε₁ rises through zero with an ε₂ under 2, or under 5 if that zero is sharp. The strongest peak of energy loss can lie far higher. Over 8 eV ε₁ often grazes zero, so the plasmon can be many eV wide, and another zero could have counted. Its energy hasn't been tested against measurement."], "values": {"unscreened_plasma_energy_of_free_electrons_eV": 5.79, "least_unscreened_plasma_energy_over_polarisations_eV": 5.66, "polarisation_of_plasmon_and_onset": "none, as they are those of the mean ε", "lowest_plasmon_eV": 13.22, "interband_onset_eV": null, "reflectance_percent": {"450 nm": 49, "550 nm": 65, "633 nm": 73, "650 nm": 73}, "permittivity_at_633_nm": {"ε1": -12, "ε2": 9.7}, "interband_ε2": {"0.5 eV": 94, "0.75 eV": 66, "1 eV": 33, "1.25 eV": 19, "1.5 eV": 13, "2 eV": 8.7, "3 eV": 5.4, "5 eV": 6.2}, "plasmonic_quality_−ε1/ε2_at_633_nm": 1.3, "colour_CIELAB": {"L*": 85, "a*": 2, "b*": 14, "C*": 15}, "sunlight_absorbed_by_an_opaque_piece_percent": 28, "daylight_through_a_10_nm_film_percent": 43, "width_of_hyperbolic_range_eV": 0.0, "absorption_of_a_small_sphere_in_water_um2_per_um3": {"400 to 700 nm": 33, "700 to 1350 nm": 3.3}, "mean_interband_ε2_from_800_to_2500_nm": 41}, "structure": {"cell": {"a": 8.342, "c": 5.278}, "sites": [["Pd", "9d", 0.5, 0, 0.5], ["Zn", "9e", 0.5, 0, 0], ["Si", "3a", 0, 0, 0]], "relaxed_in": "r²SCAN", "starting_structure": "a calculated one from the Alexandria database"}, "ground_state": {"method": "r²SCAN", "program": "dft", "energy_above_hull_meV_per_atom": 101, "magnetic_order": "none"}, "notes_on_the_results": {"notes": ["The free electrons' plasma energy is 5.79 eV (5.7 across c and 6.0 along c). The mean ε₁ first rises through zero at 3.45 eV, but with an ε₂ of 6.2 that is too damped to count as a plasmon. The lowest zero that is sharp, or has little loss, is the plasmon at 13.22 eV.", "Up to 8 eV, the mean ε₂ of the transitions between bands has a local peak of 6.9 at 4.8 eV. It is already over 1 at 0.3 eV, the lowest energy that is looked at, so no onset is given. A clear window, in which it stays under 1 just above the plasmon, is looked for only where the plasmon lies under 5 eV.", "Between 0.5 and 5 eV, a small sphere of it in water absorbs with its most prominent peak at 3.00 eV, where its cross-section for each volume is 53 μm² per μm³ and ε is −2.2 + 5.4i for the polarisation that absorbs most. The sphere's plasmon needs ε₁ near −3.5 and a small ε₂.", "From 5.92 eV to 8 eV, the highest that is looked at, ε₁ is negative for one polarisation and positive for another, and that is the widest of several such stretches. But to count as hyperbolic it has to be larger in size than ε₂ in both, and no such range is 0.05 eV wide. Within that stretch it comes nearest at 7.99 eV, where ε is −0.73 + 4.5i across c and 0.55 + 4.1i along c."]}, "run_times": {"this_property": ["r²SCAN single point with independent-particle optics (7 atoms, 9×9×9 k-mesh, 97 bands, k·p interpolation between the k-points): 2.2 min on 4 vCPUs (Intel Xeon)."]}}